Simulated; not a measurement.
{"formula": "SrRuGa4", "space_group": "Pmma", "property": "orbital make-up of the electronic states", "method": {"name": "r²SCAN, with Löwdin's projections of the states", "program": "our DFT code", "known_error": "In our tests on 61 crystals, our DFT code and VASP agreed within 0.05 eV on a centre and 1 point on a share nine times in ten, but another choice of orbitals often changes a share by 10 to 60% of itself, and typically moves a centre by 0.1 eV, or by 0.3 for an early metal's d and 0.7 for a metal's p."}, "notes": ["Our DFT code projects the states on free atoms' orbitals, made orthogonal by Löwdin's method, and our own script averages over energy, so counts and shares are approximate.", "A shell's centre is the mean energy of the middle 80% of its filled states, over all its element's atoms, and its marks are the means around their 10% and 90% points. Its count includes its share of the bonds, so a formally empty shell has one too.", "Energies are from the Fermi level, and states are counted down to −12 eV, or −17 for Ga 4s and Ga 4p. A shell may have gaps between its marks, so its centre is a mean and needn't be a level. Weight in a distant band can pull a mark far out, and the centre too.", "Densities of states are of both spins, and are converged to about 5%, except beside narrow peaks and in dips. Those at the Fermi level are averaged over about 0.1 eV, so beside a steep edge they take in its tail.", "The rest of the states lies in shells that aren't named, such as most elements' outer s, or in no orbital, as between the atoms. Most metals' empty p shells aren't projected on, so their neighbours' counts and shares take in part of that weight.", "The empty d shell of Sr is projected on for the shares, and not for the counts.", "The d shell of Sr is wide enough to take in part of the neighbours' states, so its weight at the Fermi level can be too high."], "structure": {"cell": {"a": 7.756, "b": 4.142, "c": 7.337}, "sites": [["Sr", "2e", 0.25, 0, 0.3783], ["Ru", "2e", 0.25, 0, 0.8142], ["Ga", "2a", 0, 0, 0], ["Ga", "2f", 0.25, 0.5, 0.0485], ["Ga", "4j", 0.0729, 0.5, 0.7056]], "relaxed_in": "r²SCAN", "starting_structure": "a calculated one from the Alexandria database"}, "values": {"filled_shells": {"Ru 4d": {"electrons_per_atom": 7.5, "centre_eV": -2.31, "lower_mark_eV": -4.7, "upper_mark_eV": -0.7}, "Ga 4s": {"electrons_per_atom": 1.2, "centre_eV": -6.07, "lower_mark_eV": -9.3, "upper_mark_eV": -2.4}, "Ga 4p": {"electrons_per_atom": 2.1, "centre_eV": -3.01, "lower_mark_eV": -7.7, "upper_mark_eV": -0.5}}, "states_at_the_fermi_level_per_eV_per_atom": 0.45, "mean_states_per_eV_per_atom_in_ranges_from_the_fermi_level": {"−1.5 to 0 eV": 0.56, "−0.3 to 0 eV": 0.49, "0 to 0.3 eV": 0.42, "0 to 1.5 eV": 0.28}, "shares_at_the_fermi_level_percent": {"Ga 4p": 50, "Ru 4d": 29, "Sr 4d": 12, "Ga 4s": 5, "the rest": 3}, "states_at_the_fermi_level_per_eV_per_atom_of_its_element": {"Sr 4d": 0.33, "Ru 4d": 0.78, "Ga 4s": 0.037, "Ga 4p": 0.34}}, "ground_state": {"method": "r²SCAN", "program": "our DFT code", "energy_above_hull_meV_per_atom": 99, "magnetic_order": "none"}, "notes_on_the_results": {"notes": ["Within 1.5 eV of the Fermi level the density of states, per eV and atom and averaged over about 0.1 eV, is highest (0.79) at −0.60 eV. Within 1.5 eV of the Fermi level it is lowest (0.19) at +1.00 eV."]}, "run_times": {"this_property": ["Our DFT code, r²SCAN single point with density of states, 2 runs (12 atoms, 225 k-points, 1,296-point k-mesh for the density of states): 29 to 30 s each on 16 vCPUs (AMD EPYC).", "Of these, the runs added for the analysis of the shells (methods run: r²SCAN) used 7.7 vCPU-minutes.", "Of these, the runs added for the analysis of the Fermi level (methods run: r²SCAN) used 8.0 vCPU-minutes.", "A calculation may also rest on runs that weren't added for it."]}}